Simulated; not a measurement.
{"formula": "CrRh3", "space_group": "Pm-3m", "property": "core-level shift in X-ray photoemission", "of": {"line": "Cr 2p", "reference": "chromium, in space group 229"}, "method": {"name": "r²SCAN without spin–orbit coupling, with a core electron lifted to the Fermi level on one atom in a supercell of 64 atoms, and the valence electrons relaxed (ΔSCF). Our own script subtracts the reference crystal's result", "program": "VASP 6.6.1", "known_error": "Our only tests on magnets were ten lines of Fe, Co, Ni, NiO, Co₃Sn₂S₂, CuBi₂O₄ and VN (to which r²SCAN gives moments), of which divalent Cu's lay 1.5 eV below the measured one, and the others from 0.7 below to 0.4 above, while in ionic oxides without moments most lines were about 1 eV too high. Those tests didn't try a hole again from a larger moment. The reference was allowed no moments, and allowing them could change this shift."}, "notes": ["A positive shift is a higher binding energy than the reference's. The initial-state part is from the level's depth in the ground state, and the screening part is positive where the hole is screened less well than in the reference. Satellites, vibrations and surfaces are left out.", "The reference was calculated at its measured structure.", "The remaining notes are on the crystal's structure and ground state.", "r²SCAN can give a metal moments that are too large, or that the real one lacks, and can choose the wrong order."], "structure": {"cell": {"a": 3.784}, "sites": [["Cr", "1a", 0, 0, 0], ["Rh", "3c", 0, 0.5, 0.5]], "relaxed_in": "r²SCAN", "starting_structure": "a calculated one from the Materials Project"}, "values": {"binding_energy_from_the_fermi_level_eV": 573.31, "binding_energy_shift_eV": null, "initial_state_part_eV": null, "screening_part_eV": null, "counted_from": "the Fermi level", "reference_counted_from": "the Fermi level"}, "ground_state": {"method": "r²SCAN", "program": "our DFT code", "energy_above_hull_meV_per_atom": 0, "magnetic_order": "antiferromagnetic"}, "notes_on_the_results": {"notes": ["The spins were started in the crystal's antiferromagnetic order. The reference, chromium, is calculated with no moments allowed, so any shift includes what the moments themselves do. Any shift or part of it that depends much on that choice is left out. The binding energy depends on it by as many eV as the shift does. The calculated moment on Cr, if it is real, would split the line into a multiplet. That is left out, since the level is averaged over both spins, so a spectrum's tallest peak may lie elsewhere. The hole changes its atom's valence moment from 2.8 to 3.8 μB. A real line then has satellites, and this is the energy of its best screened part.", "The level's depth is from the crystal's own cell, and the screening part from two runs of the supercell with the same settings, with the hole and without. There the hole's atom is a species of its own, and the others may have softer PAW files. A first run of the hole, continued from the ground state, lowered its atom's moment to 1.1 μB, so a second was minimised directly, from about 1.5 μB more than the atom has in the ground state, on another patched build of the same VASP. That one is 1.64 eV lower, and is the one taken. The times include both. No other start was tried.", "The remaining notes are on the crystal's structure and ground state.", "An estimate puts this formula's other structure higher. It rests on a stored DFT result in our DFT code's r²SCAN."]}, "run_times": {"this_property": ["VASP, r²SCAN ground state with its core levels, 2 runs: 15 s (1 atom, 26×26×26 k-mesh) and 2.5 min (8 atoms, 9×9×9 k-mesh, spin-polarised) on 16 vCPUs.", "VASP, r²SCAN ΔSCF core-level binding energy from a ground state and a core-hole run, 2 runs: 8.5 min (32 atoms, 4×4×4 k-mesh) and 37 min (64 atoms, 3×3×3 k-mesh, spin-polarised) on 16 vCPUs (AMD EPYC).", "VASP, r²SCAN core-hole run by direct minimisation (64 atoms, 3×3×3 k-mesh, spin-polarised): 44 min on 16 vCPUs (AMD EPYC).", "Together these used 25 vCPU-hours.", "Its runs, timed or not, include those on its reference."]}}